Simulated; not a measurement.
{"formula": "LaRhN", "space_group": "P4_2/mmc", "property": "Bader charges", "method": {"name": "r²SCAN, with Bader's analysis of the density", "program": "our DFT code", "known_error": "In our tests on over 100 crystals, our DFT code's and VASP's mean charges of an element differed by 0.01 e in the median, and by about 0.3 e at most, in perchlorates, where our DFT code's match a calculation with all the electrons."}, "notes": ["A Bader charge is not an oxidation state: in a salt it's usually smaller, and in an alloy it also counts how the atoms share the space.", "Our own script averages the atoms' charges, and gives any maximum of the density on a bond between two like atoms of a non-metal or metalloid to those atoms.", "Electrons between the atoms, as in an electride, count as an atom's unless the density has a maximum there."], "structure": {"cell": {"a": 3.831, "c": 7.356}, "sites": [["La", "2e", 0, 0, 0.25], ["Rh", "2b", 0.5, 0.5, 0], ["N", "2c", 0, 0.5, 0]], "relaxed_in": "r²SCAN", "starting_structure": "a calculated one from the Alexandria database"}, "values": {"mean_charges_e": {"La": 1.71, "Rh": -0.31, "N": -1.4}, "mean_basin_volumes_Å3": {"La": 20.3, "Rh": 22.1, "N": 11.6}}, "ground_state": {"method": "r²SCAN", "program": "our DFT code", "energy_above_hull_meV_per_atom": 9, "magnetic_order": "none"}, "run_times": {"this_property": ["Our DFT code, r²SCAN single point with Bader charges (6 atoms, 810 k-points): 14 s on 4 vCPUs (AMD EPYC)."]}}